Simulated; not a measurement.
{"formula": "SrCoIrAs2", "space_group": "I-4m2", "property": "orbital make-up of the electronic states", "method": {"name": "r²SCAN, with Löwdin's projections of the states", "program": "our DFT code", "known_error": "In our tests on 61 crystals, our DFT code and VASP agreed within 0.05 eV on a centre and 1 point on a share nine times in ten, but another choice of orbitals often changes a share by 10 to 60% of itself, and typically moves a centre by 0.1 eV, or by 0.3 for an early metal's d and 0.7 for a metal's p."}, "notes": ["Our DFT code projects the states on free atoms' orbitals, made orthogonal by Löwdin's method, and our own script averages over energy, so counts and shares are approximate.", "A shell's centre is the mean energy of the middle 80% of its filled states, over all its element's atoms, and its marks are the means around their 10% and 90% points. Its count includes its share of the bonds, so a formally empty shell has one too.", "Energies are from the Fermi level, and states are counted down to −12 eV, or −17 for As 4s and As 4p. A shell may have gaps between its marks, so its centre is a mean and needn't be a level. Weight in a distant band can pull a mark far out, and the centre too.", "Densities of states are of both spins, and are converged to about 5%, except beside narrow peaks and in dips. Those at the Fermi level are averaged over about 0.1 eV, so beside a steep edge they take in its tail.", "The rest of the states lies in shells that aren't named, such as most elements' outer s, or in no orbital, as between the atoms. Most metals' empty p shells aren't projected on, so their neighbours' counts and shares take in part of that weight.", "The empty d shell of Sr is projected on for the shares, and not for the counts.", "The d shell of Sr is wide enough to take in part of the neighbours' states, so its weight at the Fermi level can be too high.", "These states are calculated without spin–orbit coupling, which would split Ir 5d.", "The remaining notes are on the crystal's structure and ground state.", "r²SCAN puts the magnetic metals Cr, Fe and Co too low in energy beside many of their compounds, so one that has been made can seem unstable, most of all where that element is among its competing phases.", "r²SCAN can give a metal moments that are too large, or that the real one lacks, and can choose the wrong order."], "structure": {"cell": {"a": 4.084, "c": 11.694}, "sites": [["Sr", "2a", 0, 0, 0], ["Co", "2c", 0, 0.5, 0.25], ["Ir", "2d", 0, 0.5, 0.75], ["As", "4e", 0, 0, 0.3584]], "relaxed_in": "r²SCAN", "starting_structure": "a calculated one from the Alexandria database"}, "values": {"filled_shells": {"Co 3d": {"electrons_per_atom": 7.9, "centre_eV": -2.15, "lower_mark_eV": -4.1, "upper_mark_eV": -0.7}, "Ir 5d": {"electrons_per_atom": 8.0, "centre_eV": -3.43, "lower_mark_eV": -5.7, "upper_mark_eV": -1.1}, "As 4s": {"electrons_per_atom": 1.7, "centre_eV": -12.05, "lower_mark_eV": -13.0, "upper_mark_eV": -6.5}, "As 4p": {"electrons_per_atom": 3.9, "centre_eV": -4.4, "lower_mark_eV": -6.3, "upper_mark_eV": -1.2}}, "states_at_the_fermi_level_per_eV_per_atom": 0.43, "mean_states_per_eV_per_atom_in_ranges_from_the_fermi_level": {"−1.5 to 0 eV": 0.72, "−0.3 to 0 eV": 0.49, "0 to 0.3 eV": 0.44, "0 to 1.5 eV": 0.59}, "shares_at_the_fermi_level_percent": {"Co 3d": 27, "As 4p": 25, "Ir 5d": 20, "Sr 4d": 16, "As 4s": 2, "the rest": 9}, "states_at_the_fermi_level_per_eV_per_atom_of_its_element": {"Sr 4d": 0.36, "Co 3d": 0.59, "Ir 5d": 0.43, "As 4s": 0.021, "As 4p": 0.27}}, "ground_state": {"method": "r²SCAN", "program": "our DFT code", "energy_above_hull_meV_per_atom": 50, "magnetic_order": "antiferromagnetic"}, "notes_on_the_results": {"notes": ["Within 1.5 eV of the Fermi level the density of states, per eV and atom and averaged over about 0.1 eV, is highest (1.40) at −1.25 eV. It stays above half of that from −2.38 to −1.07 eV, which reaches beyond those 1.5 eV. Within 1.5 eV of the Fermi level it is lowest (0.43) at +0.10 eV."]}, "run_times": {"this_property": ["Our DFT code, r²SCAN single point with density of states, 2 runs (10 atoms, 294 k-points, 2,028-point k-mesh for the density of states, spin-polarised): 2.5 to 2.6 min each on 16 vCPUs (AMD EPYC).", "Of these, the runs added for the analysis of the shells (methods run: r²SCAN) used 41 vCPU-minutes.", "Of these, the runs added for the analysis of the Fermi level (methods run: r²SCAN) used 42 vCPU-minutes.", "A calculation may also rest on runs that weren't added for it."]}}